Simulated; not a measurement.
{"formula": "HfAu3", "space_group": "Pmmn", "property": "relaxed structure and ground state", "method": {"name": "r²SCAN-L", "program": "VASP 6.6.1", "in_general": "The crystal is relaxed with density functional theory in VASP, a plane-wave PAW code, using r²SCAN-L, a meta-GGA functional that takes the density's Laplacian in place of the orbitals' kinetic energy, with spin. DFT starts from a learned potential's guess (PET-MAD or PET-OMat) where that lies near the starting structure, and from the starting structure too where the guess goes far. A few collinear magnetic orders are tried wherever a moment survives, and the relaxation keeps the starting symmetry unless such an order lowers it. All this is at 0 K, for perfectly ordered crystals, without zero-point energy, spin–orbit coupling, a Hubbard U or long-range dispersion forces. VASP gives the energies, forces and stresses, and our own optimiser moves the atoms and the cell, with the stress corrected for the finite cutoff. With moments it converges badly in VASP at these settings. In our tests on 16 small magnets a tenth of its runs failed, and only four crystals had a result after four or more hours on 16 CPUs. Four elements that it doesn't take here converged in it to energies that seem too low by over 0.1 eV per atom, and a compound could do the same.", "caveats": ["In our tests this functional took one or more elements, which it isn't run on, to energies that seem too low by over 0.1 eV per atom. A compound could do the same."]}, "structure": {"origin_choice": 2, "cell": {"a": 4.859, "b": 6.111, "c": 4.943}, "sites": [["Hf", "2a", 0.25, 0.25, 0.1616], ["Au", "2b", 0.25, 0.75, 0.1555], ["Au", "4e", 0.25, 0.5019, 0.6649]], "relaxed_in": "r²SCAN-L", "starting_structure": "a calculated one from the Materials Project", "before_relaxation": {"space_group": "Pmmn", "origin_choice": 2, "cell": {"a": 4.835, "b": 6.029, "c": 4.912}, "sites": [["Hf", "2a", 0.25, 0.25, 0.1597], ["Au", "2b", 0.25, 0.75, 0.1541], ["Au", "4e", 0.25, 0.5019, 0.6632]]}}, "values": {"volume_Å3_per_atom": 18.35, "density_g_per_cm3": 17.4, "formation_energy_eV_per_atom": -0.423, "band_gap_eV": 0.0, "magnetic_order": "none"}, "notes_on_the_results": {"notes": ["Relaxed HfAu₃: space group Pmmn, 8 atoms in the primitive cell, 18.35 Å³ per atom, 17.40 g/cm³", "Neighbours: Hf has 12 Au at 2.89 to 3.06 Å [anticuboctahedron]. Au1 has 8 Au (2 at 2.86, 2 at 2.94 and 4 at 3.01 Å) and 4 Hf (2 at 2.89 and 2 at 3.06 Å) [anticuboctahedron]. Au2 has 8 Au at 2.86 to 3.08 Å and 4 Hf (1 at 2.90, 1 at 2.93 and 2 at 2.99 Å) [anticuboctahedron].", "Formation energy: −0.423 eV per atom, from hcp Hf (space group P6_3/mmc) and fcc Au (space group Fm-3m).", "Magnetism: no moments. No lower state came from starting with parallel spins.", "Band gap (r²SCAN-L): none, so it is a metal. The density of states at the Fermi level, averaged over about 0.1 eV, is 0.44 per eV per atom."]}, "run_times": {"this_calculation": ["VASP, r²SCAN-L single point, 2 runs (8 atoms, light settings): 4.1 min (36 k-points, spin-polarised) and 5.0 min (160 k-points) on 4 vCPUs (AMD EPYC).", "VASP, r²SCAN-L single point, 2 runs (8 atoms): 3.2 min (160 k-points, spin-polarised, light settings) and 4.2 min (336 k-points) on 16 vCPUs (AMD EPYC).", "The learned potential PET-OMat, finite-difference Hessian to precondition DFT's relaxation, 2 runs (8 atoms): 11 to 14 s each on 4 vCPUs (AMD EPYC).", "VASP, r²SCAN-L relaxation, 2 runs (8 atoms): 7.6 min (336 k-points, 3 steps) and 14 min (150 k-points, 4 steps) on 16 vCPUs.", "VASP, r²SCAN-L single point with band energies (8 atoms, 300 k-points, bands at 170 k-points): 11 min on 16 vCPUs (AMD EPYC).", "Together these used 11 vCPU-hours."]}}